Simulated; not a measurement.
{"formula": "Ag2ZnSnTe4", "space_group": "I-42m", "property": "electric field gradients and quadrupole couplings", "method": {"name": "r²SCAN+rVV10", "program": "dft", "known_error": "In our tests on 74 crystals, 83 quadrupole couplings of various elements lay typically 10% from the measured ones, and within 25% four times in five, though small ones can be far off."}, "notes": ["The gradients are for atoms at rest. Vzz is the tensor's principal value of largest size. A coupling is the size of eQVzz/h, for the isotope's tabulated quadrupole moment Q (Stone, IAEA, INDC(NDS)-0833, 2021).", "Spin–orbit coupling is left out, which can move the gradients at and beside Sn and Te. In our tests it moved some heavy elements' by next to nothing, and Bi's in Bi₂Se₃ by over half.", "The remaining notes are on the crystal's structure and ground state.", "r²SCAN+rVV10 puts Cu's and Ag's filled d levels too high, so such a compound's gap is typically 0.6 to 1.1 eV too narrow, and can close."], "caution": "Some of these results are doubtful; see the notes after them.", "structure": {"cell": {"a": 6.231, "c": 13.017}, "sites": [["Ag", "4d", 0, 0.5, 0.25], ["Zn", "2a", 0, 0, 0], ["Sn", "2b", 0, 0, 0.5], ["Te", "8i", 0.2593, 0.2593, 0.3765]], "relaxed_in": "r²SCAN+rVV10", "starting_structure": "a guess, made by putting other elements into a structure that a learned potential had relaxed, and scaling its cell"}, "values": {"sites": {"Ag": {"Vzz_1e21_V_per_m2": -2.96, "asymmetry": 0.0}, "Zn": {"Vzz_1e21_V_per_m2": 0.47, "asymmetry": 0.0, "Vzz_axis": "along c", "isotope": "67Zn", "quadrupole_coupling_size_MHz": 1.37, "highest_NQR_line_MHz": 0.412}, "Sn": {"Vzz_1e21_V_per_m2": 1.87, "asymmetry": 0.0}, "Te": {"Vzz_1e21_V_per_m2": 42.8, "asymmetry": 0.54}}}, "ground_state": {"method": "r²SCAN+rVV10", "program": "dft", "energy_above_hull_meV_per_atom": 37, "magnetic_order": "none"}, "notes_on_the_results": {"notes": ["At Ag, Sn and Te, a coarser mesh of k-points may change the gradient by up to a quarter, or by 0.04 × 10²¹ V/m² where it is small."]}, "run_times": {"this_property": ["r²SCAN+rVV10 single point with electric field gradients, 2 runs (8 atoms): 17 s (800 k-points) and 26 s (1,600 k-points) on 16 vCPUs (AMD EPYC)."]}}